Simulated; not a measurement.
{"formula": "K2PbCl4", "space_group": "Pbam", "property": "effective masses", "method": {"name": "r²SCAN+rVV10 without spin–orbit coupling or phonons, as the bare bands' conductivity masses, averaged over each edge's carriers at 300 K", "program": "The DFT code and BoltzTraP2 26.3.1", "known_error": "Without spin–orbit coupling, masses in compounds of Tl, Pb, Bi, Po or At can be far off, and in our tests on two lead chalcogenides were about four times the measured ones or more."}, "notes": ["A carrier's mass is the harmonic mean over directions.", "The distance to the next band is the least at one k-point, among the states within 0.1 eV of the edge.", "Spin–orbit coupling on its heavy atoms can change the masses markedly.", "Coordinates of k are in the reciprocal axes of the conventional cell.", "The remaining notes are on the crystal's structure and ground state.", "Without spin–orbit coupling, the gap in r²SCAN+rVV10 of a halide of Tl or Pb is typically about 10% too narrow.", "With spin–orbit coupling a gap in r²SCAN+rVV10 is usually too narrow, so it needn't be nearer the real one than the gap without."], "caution": "Some of these results are doubtful; see the notes after them.", "values": {"electron_mass_mₑ": 0.84, "electron_masses_by_direction_mₑ": {"along c": 0.37, "along a": 1.5, "along b": 4.3}, "electron_density_of_states_mass_mₑ": 1.8, "effective_density_of_conduction_states_at_300_K_per_cm3": 6.2e+19, "conduction_bottom_at": "zone-boundary point k = (0.5, 0.5, 0)", "distance_to_the_next_conduction_band_eV": 0.0, "hole_mass_mₑ": 1.7, "hole_masses_by_direction_mₑ": {"along b": 0.94, "along c": 2.7, "along a": 3.1}, "hole_density_of_states_mass_mₑ": 1.9, "effective_density_of_valence_states_at_300_K_per_cm3": 6.5e+19, "valence_top_at": "zone-boundary point k = (0, 0, 0.5)", "distance_to_the_next_valence_band_eV": 0.32}, "structure": {"cell": {"a": 7.739, "b": 12.482, "c": 4.423}, "sites": [["K", "4g", 0.0838, 0.3157, 0], ["Pb", "2b", 0, 0, 0.5], ["Cl", "4g", 0.2361, 0.0486, 0], ["Cl", "4h", 0.14, 0.7892, 0.5]], "relaxed_in": "r²SCAN+rVV10", "starting_structure": "a calculated one from the Alexandria database"}, "ground_state": {"method": "r²SCAN+rVV10", "program": "dft", "energy_above_hull_meV_per_atom": 14, "magnetic_order": "none"}, "notes_on_the_results": {"notes": ["Two bands meet at the conduction bottom, to within 5 meV.", "With spin–orbit coupling the conduction bottom is at Γ, so the electrons' masses may differ from these."]}, "run_times": {"this_property": ["r²SCAN+rVV10 single point with band energies, 6 runs (14 atoms, 30 k-points): from 8 s (bands at 36 k-points) to 22 s (bands at 246 k-points) on 16 vCPUs, summing to 88 s.", "BoltzTraP2, band interpolation and Boltzmann transport (14 atoms, 4 bands, 501 irreducible k-points): 13 s on 4 vCPUs (AMD EPYC).", "Together these used 24 vCPU-minutes."]}}